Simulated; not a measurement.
{"formula": "KAg2SbS4", "space_group": "I-42m", "property": "relaxed structure and ground state", "method": {"name": "PBE", "program": "VASP 6.6.1", "in_general": "The crystal is relaxed with density functional theory in VASP, a plane-wave PAW code, using PBE, a GGA functional, with spin. DFT starts from a learned potential's guess (PET-MAD or PET-OMat) where that lies near the starting structure, and from the starting structure too where the guess goes far. A few collinear magnetic orders are tried wherever a moment survives, and the relaxation keeps the starting symmetry unless such an order lowers it. All this is at 0 K, for perfectly ordered crystals, without zero-point energy, spin–orbit coupling, a Hubbard U or long-range dispersion forces. VASP gives the energies, forces and stresses, and our own optimiser moves the atoms and the cell, with the stress corrected for the finite cutoff."}, "structure": {"cell": {"a": 6.789, "c": 9.237}, "sites": [["K", "2a", 0, 0, 0], ["Ag", "4d", 0, 0.5, 0.25], ["Sb", "2b", 0, 0, 0.5], ["S", "8i", 0.2012, 0.2012, 0.3489]], "relaxed_in": "PBE", "starting_structure": "a measured one from the Crystallography Open Database", "before_relaxation": {"space_group": "I-42m", "cell": {"a": 6.886, "c": 8.438}, "sites": [["K", "2a", 0, 0, 0], ["Ag", "4d", 0, 0.5, 0.25], ["Sb", "2b", 0, 0, 0.5], ["S", "8i", 0.199, 0.199, 0.342]]}}, "values": {"volume_Å3_per_atom": 26.61, "density_g_per_cm3": 3.94, "formation_energy_eV_per_atom": -0.382, "band_gap_eV": 0.54, "least_direct_gap_eV": 1.12, "magnetic_order": "none"}, "measured": ["Measured at an unlisted temperature: a = 6.886 Å and c = 8.438 Å (Schimek et al., Journal of Solid State Chemistry, 1996; COD 1509659). The relaxed volume is 6.4% larger. In the measured cell, the relaxed fractional coordinates put every atom within 0.07 Å of its measured place."], "notes_on_the_results": {"notes": ["Relaxed KAg₂SbS₄: space group I-42m, 8 atoms in the primitive cell, 26.61 Å³ per atom, 3.94 g/cm³", "Neighbours: K has 8 S (4 at 3.19 and 4 at 3.76 Å) [distorted KS₈ triangular dodecahedron]. Ag has 4 S at 2.61 Å [AgS₄, with angles of 97 and 139°]. Sb has 4 S at 2.38 Å [SbS₄ tetrahedron]. S has 1 Sb at 2.38 Å, 2 Ag at 2.61 Å and 2 K at 3.19 and 3.76 Å.", "Formation energy: −0.382 eV per atom, from bcc K (space group Im-3m), fcc Ag (space group Fm-3m), rhombohedral Sb (space group R-3m) and orthorhombic S₈ (space group Fddd).", "Magnetism: no moments survive from a start with parallel spins.", "Band gap (PBE): 0.54 eV, indirect, from the zone-boundary point k = (0, 0, 1) to Γ. The least direct gap is 1.12 eV, at Γ. Here k is in the reciprocal axes of the conventional cell."]}, "run_times": {"this_calculation": ["VASP, PBE single point, 3 runs (8 atoms): from 22 s (3×3×3 k-mesh, spin-polarised, light settings) to 71 s (5×5×5 k-mesh) on 16 vCPUs, summing to 2.4 min.", "The learned potential PET-OMat, finite-difference Hessian to precondition DFT's relaxation (8 atoms): 10 s on 4 vCPUs (AMD EPYC).", "VASP, PBE relaxation (8 atoms, 75 k-points, 4 steps): 63 s on 16 vCPUs (Intel Xeon).", "VASP, PBE single point with band energies (8 atoms, 5×5×5 k-mesh, bands at 71 k-points): 81 s on 16 vCPUs (Intel Xeon).", "Together these used 77 vCPU-minutes."]}}